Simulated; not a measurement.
{"formula": "MgZnO2", "space_group": "P3m1", "property": "point defect", "of": {"defect": "Li on Zn's site"}, "method": {"name": "r²SCAN supercell at one k-point, searched from several starting structures in PBEsol, corrected for its size, and set against HSE06's band edges", "program": "VASP 6.6.1, with our DFT code for the band edges and the permittivity, and pydefect 0.10.1 for the correction", "known_error": "Twenty-four acceptors' levels were 0.26 eV from measured ones on average, and mostly too deep, and localised holes were up to 0.8 eV too deep; formation energies were 0.5 eV off for Schottky and Frenkel pairs, nearly all in halides, and a like calculation of neutral oxygen vacancies was 0.8 eV off."}, "notes": ["Charges from +1 to −1 were calculated, in a supercell of 72 atoms whose images lie 9.8 Å apart. There, at one mean-value k-point, away from Γ, VASP relaxed eight defect structures with PBEsol, and then, with r²SCAN, the best at each charge that the defect held. A relaxation stops, often at its first step in the second functional, once it is predicted to gain under 4 meV more in the first or 8 meV in the second, and that gain is counted. One that runs out of steps may have up to 50 meV left. The size correction (after Kumagai and Oba) uses a static permittivity of 7.0 to 7.5 by axis.", "The remaining notes are on the crystal's structure and ground state.", "The gap of an oxide of Zn, Cd, In or tetravalent Sn in r²SCAN is often half the real one."], "caution": "Some of these results are doubtful; see the notes after them.", "structure": {"cell": {"a": 3.261, "c": 5.128}, "sites": [["Mg", "1a", 0, 0, 0], ["Zn", "1b", "1/3", "2/3", 0.4939], ["O", "1a", 0, 0, 0.6131], ["O", "1b", "1/3", "2/3", 0.1078]], "relaxed_in": "r²SCAN", "starting_structure": "a calculated one from the Materials Project"}, "values": {"host_band_gap_eV": 3.54, "stable_charges": [0, -1], "further_charges_may_be_stable": true, "transition_levels": [{"charges": "0/-1", "above_valence_band_eV": 1.01, "below_conduction_band_eV": 2.53, "kind": "hole localised at the defect"}], "formation_energy_with_fermi_level_at_valence_band_top_eV": {"+1": 2.27, "0": 1.54, "-1": 2.55}, "formation_energy_with_fermi_level_in_mid_gap_eV": 0.78, "growth_for_these_energies": {"favours_the_defect": "most", "chemical_potentials_from_elements_at_0_K_eV": {"Li": -2.47, "Zn": -2.17}, "in_equilibrium_with": ["the phases into which the crystal would decompose, in its place", "O₂ gas at 1000 K and 1 bar", "solid MgO from the Materials Project", "solid Li₁₀Zn₄O₉ from the Materials Project"]}, "unpaired_electrons": {"0": 1, "-1": 0}}, "ground_state": {"method": "r²SCAN", "program": "our DFT code", "energy_above_hull_meV_per_atom": 53, "magnetic_order": "none"}, "notes_on_the_results": {"notes": ["Aligned by the mean electrostatic potential, HSE06's valence-band top lies 0.92 eV below r²SCAN's, and its conduction-band bottom 0.30 eV above r²SCAN's, whose gap is 2.31 eV with the supercell's settings. Unless it is said below, a deep level stays put while those edges move, so its depth changes by that edge's shift.", "At the level (0/−1) the hole is localised on a single O (one with 1 Li, 1 Mg and 2 Zn neighbours). Its energy is taken from the orbital that it empties, in the distorted cell with that orbital filled, since r²SCAN would spread it out, and moves with the valence-band top from r²SCAN to HSE06. In our tests holes that spread this far over their neighbours came out 0.2 to 0.3 eV too deep in a cell of the usual size. It isn't known whether the defect can turn positive, since no starting structure put a second hole into the first one's distortion.", "At a charge of −1, it has 4 O at 1.99 Å, where Zn had 4 O at 1.98 Å. At a charge of 0 the defect has the localised hole. 44% of its orbital is on one O, with 18% in all on two more O and 11% on one Zn nearby. The first O's 2 bonds to Zn, of 1.94 Å, lengthen by 0.01 Å, its bond to Mg, of 1.95 Å, lengthens by 0.07 Å, and its bond to Li, of 1.98 Å, lengthens by 0.36 Å. The O moves 0.19 Å relative to those neighbours.", "At a charge of +1 it or the atoms near it can rearrange, but the best such structure that was found misses being stable by 0.73 eV where it comes nearest: it has 4 O at 1.85 to 2.12 Å, where Zn had 4 O at 1.98 Å, and lies 0.4 Å off the site, and one O atom has moved 1.3 Å off its site.", "These energies put the crystal 53 meV per atom above its competing phases of other formulas, so it is taken as level with them, which narrows the chemical potentials' range or fixes them.", "The following capture's numbers are only for information, and aren't settled, since the carrier is loosely trapped, and in GaN such a one's emission came out 0.8 eV too low. At a charge of 0 the defect can capture an electron from the conduction-band bottom, which frees 2.52 eV. The atoms then move, by 1.4 amu^½ Å in mass-weighted distance, and give 0.65 eV to phonons, so the emission peaks at 1.87 eV. Of that relaxation, 0.29 eV is the correction for the cell's size, mostly for the ions' polarisation beyond it. The motion and its forces are only those within the cell. By the forces that set off that motion, the phonons' mean energy is 57 meV, and so the Huang–Rhys factor is 11. That makes the band 0.46 eV wide at half its height in the cold, and 0.51 eV at 300 K. The two states' parabolas cross 1.3 eV up, which is the classical barrier to capture without light. Any error in HSE06's gap passes into these energies.", "Whether the perfect crystal traps a hole as deeply isn't known.", "O₂ is taken as no richer than at 1000 K and 1 bar, and all else is at 0 K. With the Fermi level less than 0.99 eV below the conduction-band bottom its energy is below zero, so it would form until it had pushed the Fermi level back. No growth is in equilibrium with so unstable a crystal. Its own atoms' chemical potentials are on average 0.05 eV higher than those that are used, and one element's may be several times that, which would shift the formation energies, but not the levels.", "Only the nearest neighbours are listed, so longer bonds may be left out. HSE06 often makes so wide a gap too narrow, by a few tenths of an eV or, in the widest, by over 2 eV, so levels may lie further from one edge or both than is given, and one just inside the true gap may be missed. The edges' error also passes into the formation energies of charged states, and of those with a shallow or localised carrier.", "Another form of this crystal is 3 meV per atom lower, so this one may be unstable to a distortion that this supercell can't hold."]}, "run_times": {"this_property": ["Our DFT code, r²SCAN single point (4 atoms, 240 k-points): 5 s on 4 vCPUs (AMD EPYC).", "Our DFT code, HSE06 single point (4 atoms, 240 k-points): 8 s on 16 vCPUs (AMD EPYC).", "Our DFT code, r²SCAN single point with band energies (4 atoms, 450 k-points, bands at 4 k-points): 6 s on 4 vCPUs (AMD EPYC).", "Our DFT code, r²SCAN DFPT Γ-point phonons, permittivity and Born charges with their ground state (4 atoms, 384 k-points, further k-points of its own for the field's response): 30 s on 4 vCPUs (Intel Xeon Platinum 8488C).", "pydefect, finite-size charge corrections, 10 runs: 2 to 3 s each on 4 vCPUs, summing to 22 s.", "Its runs, timed or not, include those on the perfect crystal, and any on an element, but not those behind its hull of competing phases."]}}